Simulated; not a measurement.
{"formula": "Pt3Cu3In2", "space_group": "Pmmm", "property": "electric field gradients and quadrupole couplings", "method": {"name": "r²SCAN", "program": "dft", "known_error": "These runs use's own PAW data, which differ from the ground state's."}, "notes": ["The gradients are for atoms at rest. Vzz is the tensor's principal value of largest size. A coupling is the size of eQVzz/h, for the isotope's tabulated quadrupole moment Q (Stone, IAEA, INDC(NDS)-0833, 2021). A site's number counts its element's sites in the structure's order.", "Spin–orbit coupling is left out, which can move the gradients at and beside Pt and In. In our tests it moved some heavy elements' by next to nothing, and Bi's in Bi₂Se₃ by over half."], "caution": "Some of these results are doubtful; see the notes after them.", "structure": {"cell": {"a": 3.993, "b": 3.946, "c": 7.648}, "sites": [["Pt", "1a", 0, 0, 0], ["Pt", "1c", 0, 0, 0.5], ["Pt", "1f", 0.5, 0.5, 0], ["Cu", "1h", 0.5, 0.5, 0.5], ["Cu", "2r", 0, 0.5, 0.2518], ["In", "2s", 0.5, 0, 0.2522]], "relaxed_in": "r²SCAN", "starting_structure": "a guess, made by putting other elements into a known structure and scaling its cell"}, "values": {"sites": {"Pt1": {"Vzz_1e21_V_per_m2": 19.0, "asymmetry": 0.66, "Vzz_axis": "along c"}, "Pt2": {"Vzz_1e21_V_per_m2": -8.51, "asymmetry": 0.2, "Vzz_axis": "along b"}, "Pt3": {"Vzz_1e21_V_per_m2": 18.2, "asymmetry": 0.76, "Vzz_axis": "along c"}, "Cu1": {"Vzz_1e21_V_per_m2": -3.63, "asymmetry": 0.88, "isotope": "63Cu", "quadrupole_coupling_size_MHz": 19.3, "highest_NQR_line_MHz": 10.8}, "Cu2": {"Vzz_1e21_V_per_m2": -3.18, "asymmetry": 0.55, "isotope": "63Cu", "quadrupole_coupling_size_MHz": 16.9, "highest_NQR_line_MHz": 8.87}, "In": {"Vzz_1e21_V_per_m2": 4.6, "asymmetry": 0.56, "isotope": "115In", "quadrupole_coupling_size_MHz": 85.8, "highest_NQR_line_MHz": 13.9}}}, "ground_state": {"method": "r²SCAN", "program": "dft", "energy_above_hull_meV_per_atom": 58, "magnetic_order": "none"}, "notes_on_the_results": {"notes": ["By Löwdin's projections in the DFT code, Pt1's d orbitals hold 9.10 electrons, and dxy + dx²−y² − (dxz + dyz)/2 − dz² is −0.03, with z along the axis of Vzz; Pt2's d orbitals hold 9.20 electrons, and dxy + dx²−y² − (dxz + dyz)/2 − dz² is −0.07, with z along the axis of Vzz; Pt3's d orbitals hold 9.12 electrons, and dxy + dx²−y² − (dxz + dyz)/2 − dz² is −0.03, with z along the axis of Vzz. These counts move charge from anions to cations, so they compare only between sites with like neighbours, and to about 0.03 electron. A positive imbalance makes Vzz more positive, but uneven p orbitals, which aren't counted, often outweigh it.", "The gradient at Pt1, Pt2 and Pt3 is what is left of large parts that cancel.", "At Cu1, Cu2 and In, a coarser mesh of k-points may change the gradient by up to a quarter, or by 0.04 × 10²¹ V/m² where it is small.", "We haven't compared a gradient at Pt1, Pt2 and Pt3 with measurement, so the known error doesn't cover it.", "Where the asymmetry is near 1, Vzz's sign and axis say little."]}, "run_times": {"this_property": ["r²SCAN single point with electric field gradients (8 atoms, 3,328 k-points): 1.8 min on 4 vCPUs (Intel Xeon).", "r²SCAN single point with electric field gradients on a coarser k-mesh as a check (8 atoms, 1,568 k-points): 23 s on 4 vCPUs (Intel Xeon).", "r²SCAN single point (8 atoms, 800 k-points): 43 s on 4 vCPUs (AMD EPYC).", "Together these used 12 vCPU-minutes."]}}